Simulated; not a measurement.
{"formula": "Sr2Ir2O7", "space_group": "Imma", "property": "magnetic ground state among collinear orders", "method": {"name": "r²SCAN", "program": "The DFT code, and the DFT code for spin–orbit coupling, in r²SCAN's locally collinear form", "known_error": "On oxides and halides that come out as metals without a U in our tests, it told rightly whether a magnet has a net moment or is an antiferromagnet in 25 of 44, and gave moments to 32 of 38 that have no magnetic order. Its competing phases and elements may have used one too. Put on one zero, their energies agreed within 0.13 meV per atom in nine of ten, but about one magnetic run in fifty ended in another state."}, "notes": ["The moments are spins alone, and a site's is that within a sphere whose radius is about 0.4 of its atom's shortest bond. That holds only a third to three quarters of a 4d or 5d ion's spin.", "A label such as Ir1 counts that element's sites, in the structure's order.", "The values with spin–orbit coupling rest on a further run, with no atom moved and the spins started along c. All the others leave it out.", "Without a U, r²SCAN can turn an insulating oxide or halide with moments into a metal.", "The magnetic orders were compared without spin–orbit coupling, which is strong on Ir, and can change which is lowest.", "r²SCAN can give a metal moments that are too large, or that the real one lacks, and can choose the wrong order."], "caution": "Some of these results are doubtful; see the notes after them.", "values": {"magnetic_order": "ferrimagnetic", "kind_of_order_is_decided_in_this_method": true, "net_moment_μB_per_formula_unit": 1.06, "magnetisation_T": 0.086, "site_moments_μB": {"Ir1": 0.77, "Ir2": -0.37, "O1": -0.04, "O2": 0.23}, "spin_polarisation_at_fermi_level_percent": -57, "with_spin_orbit": {"sizes_of_spin_moments_μB": {"Ir": {"from": 0.44, "to": 0.69}, "O": {"from": 0.03, "to": 0.22}}, "net_spin_moment_μB_per_formula_unit": 1.04}, "without_it_on_the_same_k_points": {"sizes_of_spin_moments_μB": {"Ir": {"from": 0.32, "to": 0.78}, "O": {"from": 0.0, "to": 0.23}}, "net_spin_moment_μB_per_formula_unit": 1.2}, "list_of_orders": [{"order": "the ground state's order (spins opposed in all of the Ir1–Ir2 pairs at 3.68 Å and none of the Ir2–Ir2 pairs at 3.68 Å)", "energy_meV_per_magnetic_atom": 0}, {"order": "spins opposed in 3/4 of the Ir1–Ir2 pairs at 3.68 Å and half of the Ir2–Ir2 pairs at 3.68 Å", "energy_meV_per_magnetic_atom": 9.9}, {"order": "spins opposed in half of the Ir1–Ir2 pairs at 3.68 Å, all of the Ir2–Ir2 pairs at 3.68 Å and none of the Ir1–Ir1 pairs at 5.12 Å (0.7 μB on Ir)", "energy_meV_per_magnetic_atom": 23}]}, "structure": {"cell": {"a": 7.356, "b": 10.234, "c": 7.593}, "sites": [["Sr", "4a", 0, 0, 0], ["Sr", "4c", 0.25, 0.25, 0.25], ["Ir", "4b", 0, 0, 0.5], ["Ir", "4d", 0.25, 0.25, 0.75], ["O", "4e", 0, 0.25, 0.8521], ["O", "8h", 0, 0.0928, 0.2827], ["O", "16j", 0.2028, 0.1174, 0.569]], "relaxed_in": "r²SCAN", "starting_structure": "a guess, made by putting other elements into another crystal's structure, and relaxing or resizing it with learned potentials"}, "ground_state": {"method": "r²SCAN", "program": "The DFT code, and the DFT code for spin–orbit coupling, in r²SCAN's locally collinear form", "energy_above_hull_meV_per_atom": 0}, "notes_on_the_results": {"notes": ["By their coarse meshes of k-points, the list's energies can be several meV off.", "The polarisation is averaged over about 0.1 eV, and is negative since it favours the minority spin.", "Learned potentials relaxed some other structures of this formula and put them higher, and DFT didn't calculate them, so one may still be lower.", "This is the lowest state found from 12 collinear starts. The list's distances and energies, per magnetic atom, are from rougher runs with fewer k-points, on the structure relaxed from parallel spins. Some spins of a parallel start turned over by themselves, so there is no relaxed parallel state to compare with. The list leaves out further states, from +28 up. The atoms that count as magnetic here are half of the Ir.", "Spin–orbit coupling takes the ground state's density of states at the Fermi level from 0.40 to 0.26 per eV per atom.", "By the formula's charges, its Ir has four 5d electrons, and in an octahedron spin–orbit coupling usually leaves such an ion with no moment (J = 0). So the real crystal may well have no moments on Ir, and no order of them. In our tests K₂OsBr₆ and Ba₂YIrO₆ kept their moments even with the coupling, though both are really non-magnetic (Warzanowski et al., doi:10.1103/PhysRevB.108.125120, 2023; and Hammerath et al., arXiv:1707.06027, 2017).", "With the coupling, single spins ended up to 57° from their starting order and axis, so its changes include that.", "With spin–orbit coupling, Ir's spin density can point many ways within each atom, and r²SCAN has no unique form for that. The run with it takes the locally collinear form, which follows the spin's direction at each point. The gap and Ir's spin can depend strongly on that choice, and on the code. The projected form, which is the DFT code's default and takes only the spin along one axis, tends to give narrower gaps, and the multicollinear form wider ones. None is known to be the most accurate.", "The integral of the spin density's size, whatever its direction, is 2.55 μB per formula unit with the coupling and 2.37 without it."]}}